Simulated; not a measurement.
{"formula": "Cs3Y2ScS6", "space_group": "C2/m", "property": "spin–orbit splittings at the band edges", "method": {"name": "r²SCAN with spin–orbit coupling", "program": "dft", "known_error": "In our tests on 11 semiconductors with no atom heavier than tellurium, r²SCAN's split-off energies were typically 5% under the measured ones (in Carrier and Wei, arXiv:cond-mat/0403409), while its gaps are usually too narrow, and its spin splittings have had only one test against measurement (Sakano et al., arXiv:1205.3005)."}, "notes": ["The bands, and so the gap, were made self-consistent with spin–orbit coupling, with no atom moved.", "The crystal has an inversion, which with time reversal keeps every level twofold, so no band's spins are split.", "Coordinates of k are in the reciprocal axes of the conventional cell.", "The remaining notes are on the crystal's structure and ground state.", "The gap in r²SCAN+rVV10 is typically 20 to 30% too narrow, by our tests."], "values": {"r²SCAN_gap_without_the_coupling_eV": 2.32, "r²SCAN_gap_with_the_coupling_eV": 2.28, "valence_top_at": "Γ", "conduction_bottom_at": "zone-boundary point k = (0, 1, 0)", "valence_split_off_energy_eV": 0.11, "valence_spin_splitting_meV": 0, "valence_spin_splitting_coefficient_α_eV_Å": 0, "conduction_spin_splitting_meV": 0, "conduction_spin_splitting_coefficient_α_eV_Å": 0}, "structure": {"cell": {"a": 6.918, "b": 11.979, "c": 8.319, "beta": 106.1}, "sites": [["Cs", "2a", 0, 0, 0], ["Cs", "4g", 0, 0.3311, 0], ["Y", "4h", 0, 0.1665, 0.5], ["Sc", "2d", 0, 0.5, 0.5], ["S", "4i", 0.2394, 0, 0.681], ["S", "8j", 0.2204, 0.3396, 0.6797]], "relaxed_in": "r²SCAN+rVV10", "starting_structure": "a calculated one from the Alexandria database"}, "ground_state": {"method": "r²SCAN+rVV10", "program": "dft", "energy_above_hull_meV_per_atom": 10, "magnetic_order": "none"}, "notes_on_the_results": {"notes": ["Without the coupling, the valence edge at Γ has three levels within 108 meV. With it, the second pair of levels there lies 42 meV lower than the first, and the third 173 meV lower. That fits one threefold level which the crystal field has split, with a split-off energy of 113 meV, though the levels' orbitals weren't examined.", "Without the coupling, the conduction edge isn't a threefold level that lies clear of the other bands, so it gets no split-off energy."]}, "run_times": {"this_property": ["r²SCAN single point, 2 runs (12 atoms): 13 s (30 k-points) and 29 s (135 k-points) on 4 vCPUs (Intel Xeon).", "r²SCAN single point with band energies, 2 runs (12 atoms, 30 k-points): 7 s (bands at 77 k-points) and 9 s (bands at 51 k-points) on 16 vCPUs (Intel Xeon).", "r²SCAN single point with band energies, 3 runs (12 atoms, 30 k-points): from 12 s (bands at 17 k-points) to 17 s (bands at 36 k-points) on 4 vCPUs, summing to 42 s.", "r²SCAN+SOC single point with band energies (12 atoms, 30 k-points, with a search for the band edges over many further k-points): 21 s on 16 vCPUs (Intel Xeon).", "Together these used 15 vCPU-minutes."]}}